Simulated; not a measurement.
{"series": "on several surfaces: first AlMe₃ monomer binds at X–H and loses Me as CH₄; then the grafted group loses Me as CH₄ to another X–H; and in this step the grafted group loses Me as CH₄ to another X–H", "what_changes": "the surface", "about": "These values are gathered from the members' own records, and the series may have further members that aren't given here. A pair of members is compared in the methods that have both. The methods disagree on it if two put it in opposite orders, each by more than any stated margin, and it's otherwise too close to tell if one is within that margin. Signs are counted likewise. A percentage is null where the mean size is within the margin. Agreement between methods doesn't show that they're right.", "quantities": [{"quantity": "the barrier from the lowest earlier minimum on the surface to the saddle, in eV", "methods_and_checks": [{"for": ["amorphous SiO₂ with 4.1 OH per nm²"], "about": "Plane-wave PAW DFT on slabs in the DFT code, with no zero-point terms. A learned potential proposed the structures, r²SCAN+rVV10 converged them, and any other method is a single point on those. This sort of step missed our check against measurements. Against 4 measured apparent activation energies, of silanes with silica's OH and of water with Al–CH₃, with zero-point terms added, r²SCAN+rVV10 was off by 0.27 eV on average (31% of their mean size), and too low in 2. On the same structures the error was 0.26 eV (30%) in HSE06-D3(BJ), 0.28 eV (33%) in rev-vdW-DF2, 0.48 eV (56%) in RPBE. Of 5 differences over 0.3 eV between those cases, r²SCAN+rVV10 had the right sign in 3, and was off by 0.45 eV (55%) on average. One reference was measured in supercritical CO₂, and one is our slope through two measured rates. No barrier of a metal precursor, or on a nitride, was checked. As a rough test of energies, one molecule's ligand exchanges in r²SCAN+rVV10 released this share of a whole cycle's measured heat, which includes the film's condensation: 72% for Al₂O₃. RPBE has no dispersion term, so can put a state that dispersion binds, as it does a large adsorbed molecule, far too high. The methods' agreement is therefore also counted without it. A value “on a cluster” is a hybrid's on the slab, corrected to the named method on a cluster that is cut from it, and so isn't independent of that hybrid's."}, {"for": ["hydroxylated α-Al₂O₃(0001), with 15.3 bridging OH per nm²"], "about": "Plane-wave PAW DFT on slabs in the DFT code, with no zero-point terms. A learned potential proposed the structures, r²SCAN+rVV10 converged them, and any other method is a single point on those. This sort of step missed our check against measurements. Against 4 measured apparent activation energies, of silanes with silica's OH and of water with Al–CH₃, with zero-point terms added, r²SCAN+rVV10 was off by 0.27 eV on average (31% of their mean size), and too low in 2. On the same structures the error was 0.26 eV (30%) in HSE06-D3(BJ), 0.28 eV (33%) in rev-vdW-DF2, 0.48 eV (56%) in RPBE. Of 5 differences over 0.3 eV between those cases, r²SCAN+rVV10 had the right sign in 3, and was off by 0.45 eV (55%) on average. One reference was measured in supercritical CO₂, and one is our slope through two measured rates. No barrier of a metal precursor, or on a nitride, was checked. As a rough test of energies, one molecule's ligand exchanges in r²SCAN+rVV10 released this share of a whole cycle's measured heat, which includes the film's condensation: 72% for Al₂O₃. RPBE has no dispersion term, so can put a state that dispersion binds, as it does a large adsorbed molecule, far too high. The methods' agreement is therefore also counted without it."}], "members": [{"member": "amorphous SiO₂ with 4.1 OH per nm²", "note": "Its own record lists a doubt. Its first exchange was kept to paired silanols, and so may be at another site than that exchange's own record has. It lies at whichever site of one amorphous patch its own search chose, so a difference from another member can be that of their sites.", "r²SCAN+rVV10": 0.98, "CCSD(T) on a cluster": 1.19, "HSE06-D3(BJ)": 1.05, "rev-vdW-DF2": 0.98, "RPBE": 1.07, "ωB97M-V": 1.16}, {"member": "hydroxylated α-Al₂O₃(0001), with 15.3 bridging OH per nm²", "r²SCAN+rVV10": 1.04, "HSE06-D3(BJ)": 1.08, "rev-vdW-DF2": 1.02, "RPBE": 1.13, "ωB97M-V": 1.23}], "agreement": {"margin": 0.03, "all methods but CCSD(T) on a cluster and RPBE": {"on_each_member's_sign": {"agree": 2, "disagree": 0}, "on_each_pair's_order": {"agree": 0, "disagree": 0, "too_close_to_tell": 1}}, "all methods": {"on_each_member's_sign": {"agree": 2, "disagree": 0}, "on_each_pair's_order": {"agree": 0, "disagree": 0, "too_close_to_tell": 1}}, "HSE06-D3(BJ) against r²SCAN+rVV10": {"on_each_member's_sign": {"agree": 2, "disagree": 0}, "on_each_pair's_order": {"agree": 0, "disagree": 0, "too_close_to_tell": 1}, "mean_difference": 0.055, "mean_absolute_difference_as_percent_of_the_mean_size": 5.4, "mean_absolute_difference_in_changes_between_members_as_percent_of_their_mean_size": 50.0}, "rev-vdW-DF2 against r²SCAN+rVV10": {"on_each_member's_sign": {"agree": 2, "disagree": 0}, "on_each_pair's_order": {"agree": 1, "disagree": 0}, "mean_difference": -0.01, "mean_absolute_difference_as_percent_of_the_mean_size": 1.0, "mean_absolute_difference_in_changes_between_members_as_percent_of_their_mean_size": 33.3}, "ωB97M-V against r²SCAN+rVV10": {"on_each_member's_sign": {"agree": 2, "disagree": 0}, "on_each_pair's_order": {"agree": 1, "disagree": 0}, "mean_difference": 0.185, "mean_absolute_difference_as_percent_of_the_mean_size": 18.3, "mean_absolute_difference_in_changes_between_members_as_percent_of_their_mean_size": 16.7}, "RPBE against r²SCAN+rVV10": {"on_each_member's_sign": {"agree": 2, "disagree": 0}, "on_each_pair's_order": {"agree": 1, "disagree": 0}, "mean_difference": 0.09, "mean_absolute_difference_as_percent_of_the_mean_size": 8.9, "mean_absolute_difference_in_changes_between_members_as_percent_of_their_mean_size": 0.0}}}, {"quantity": "the largest rise on the whole way from the reactants to the products, any desorption included, in eV", "methods_and_checks": [{"for": ["amorphous SiO₂ with 4.1 OH per nm²"], "about": "Plane-wave PAW DFT on slabs in the DFT code, with no zero-point terms. A learned potential proposed the structures, r²SCAN+rVV10 converged them, and any other method is a single point on those. This sort of step missed our check against measurements. Against 4 measured apparent activation energies, of silanes with silica's OH and of water with Al–CH₃, with zero-point terms added, r²SCAN+rVV10 was off by 0.27 eV on average (31% of their mean size), and too low in 2. On the same structures the error was 0.26 eV (30%) in HSE06-D3(BJ), 0.28 eV (33%) in rev-vdW-DF2, 0.48 eV (56%) in RPBE. Of 5 differences over 0.3 eV between those cases, r²SCAN+rVV10 had the right sign in 3, and was off by 0.45 eV (55%) on average. One reference was measured in supercritical CO₂, and one is our slope through two measured rates. No barrier of a metal precursor, or on a nitride, was checked. As a rough test of energies, one molecule's ligand exchanges in r²SCAN+rVV10 released this share of a whole cycle's measured heat, which includes the film's condensation: 72% for Al₂O₃. RPBE has no dispersion term, so can put a state that dispersion binds, as it does a large adsorbed molecule, far too high. The methods' agreement is therefore also counted without it. A value “on a cluster” is a hybrid's on the slab, corrected to the named method on a cluster that is cut from it, and so isn't independent of that hybrid's."}, {"for": ["hydroxylated α-Al₂O₃(0001), with 15.3 bridging OH per nm²"], "about": "Plane-wave PAW DFT on slabs in the DFT code, with no zero-point terms. A learned potential proposed the structures, r²SCAN+rVV10 converged them, and any other method is a single point on those. This sort of step missed our check against measurements. Against 4 measured apparent activation energies, of silanes with silica's OH and of water with Al–CH₃, with zero-point terms added, r²SCAN+rVV10 was off by 0.27 eV on average (31% of their mean size), and too low in 2. On the same structures the error was 0.26 eV (30%) in HSE06-D3(BJ), 0.28 eV (33%) in rev-vdW-DF2, 0.48 eV (56%) in RPBE. Of 5 differences over 0.3 eV between those cases, r²SCAN+rVV10 had the right sign in 3, and was off by 0.45 eV (55%) on average. One reference was measured in supercritical CO₂, and one is our slope through two measured rates. No barrier of a metal precursor, or on a nitride, was checked. As a rough test of energies, one molecule's ligand exchanges in r²SCAN+rVV10 released this share of a whole cycle's measured heat, which includes the film's condensation: 72% for Al₂O₃. RPBE has no dispersion term, so can put a state that dispersion binds, as it does a large adsorbed molecule, far too high. The methods' agreement is therefore also counted without it."}], "members": [{"member": "amorphous SiO₂ with 4.1 OH per nm²", "note": "Its own record lists a doubt. Its first exchange was kept to paired silanols, and so may be at another site than that exchange's own record has. It lies at whichever site of one amorphous patch its own search chose, so a difference from another member can be that of their sites.", "r²SCAN+rVV10": 0.98, "CCSD(T) on a cluster": 1.19, "HSE06-D3(BJ)": 1.05, "rev-vdW-DF2": 0.98, "RPBE": 1.07, "ωB97M-V": 1.16}, {"member": "hydroxylated α-Al₂O₃(0001), with 15.3 bridging OH per nm²", "r²SCAN+rVV10": 1.04, "HSE06-D3(BJ)": 1.08, "rev-vdW-DF2": 1.02, "RPBE": 1.13, "ωB97M-V": 1.23}], "agreement": {"margin": 0.03, "all methods but CCSD(T) on a cluster and RPBE": {"on_each_member's_sign": {"agree": 2, "disagree": 0}, "on_each_pair's_order": {"agree": 0, "disagree": 0, "too_close_to_tell": 1}}, "all methods": {"on_each_member's_sign": {"agree": 2, "disagree": 0}, "on_each_pair's_order": {"agree": 0, "disagree": 0, "too_close_to_tell": 1}}, "HSE06-D3(BJ) against r²SCAN+rVV10": {"on_each_member's_sign": {"agree": 2, "disagree": 0}, "on_each_pair's_order": {"agree": 0, "disagree": 0, "too_close_to_tell": 1}, "mean_difference": 0.055, "mean_absolute_difference_as_percent_of_the_mean_size": 5.4, "mean_absolute_difference_in_changes_between_members_as_percent_of_their_mean_size": 50.0}, "rev-vdW-DF2 against r²SCAN+rVV10": {"on_each_member's_sign": {"agree": 2, "disagree": 0}, "on_each_pair's_order": {"agree": 1, "disagree": 0}, "mean_difference": -0.01, "mean_absolute_difference_as_percent_of_the_mean_size": 1.0, "mean_absolute_difference_in_changes_between_members_as_percent_of_their_mean_size": 33.3}, "ωB97M-V against r²SCAN+rVV10": {"on_each_member's_sign": {"agree": 2, "disagree": 0}, "on_each_pair's_order": {"agree": 1, "disagree": 0}, "mean_difference": 0.185, "mean_absolute_difference_as_percent_of_the_mean_size": 18.3, "mean_absolute_difference_in_changes_between_members_as_percent_of_their_mean_size": 16.7}, "RPBE against r²SCAN+rVV10": {"on_each_member's_sign": {"agree": 2, "disagree": 0}, "on_each_pair's_order": {"agree": 1, "disagree": 0}, "mean_difference": 0.09, "mean_absolute_difference_as_percent_of_the_mean_size": 8.9, "mean_absolute_difference_in_changes_between_members_as_percent_of_their_mean_size": 0.0}}}, {"quantity": "the reaction energy, in eV", "methods_and_checks": [{"for": ["amorphous SiO₂ with 4.1 OH per nm²"], "about": "Plane-wave PAW DFT on slabs in the DFT code, with no zero-point terms. A learned potential proposed the structures, r²SCAN+rVV10 converged them, and any other method is a single point on those. This sort of step missed our check against measurements. Against 4 measured apparent activation energies, of silanes with silica's OH and of water with Al–CH₃, with zero-point terms added, r²SCAN+rVV10 was off by 0.27 eV on average (31% of their mean size), and too low in 2. On the same structures the error was 0.26 eV (30%) in HSE06-D3(BJ), 0.28 eV (33%) in rev-vdW-DF2, 0.48 eV (56%) in RPBE. Of 5 differences over 0.3 eV between those cases, r²SCAN+rVV10 had the right sign in 3, and was off by 0.45 eV (55%) on average. One reference was measured in supercritical CO₂, and one is our slope through two measured rates. No barrier of a metal precursor, or on a nitride, was checked. As a rough test of energies, one molecule's ligand exchanges in r²SCAN+rVV10 released this share of a whole cycle's measured heat, which includes the film's condensation: 72% for Al₂O₃. RPBE has no dispersion term, so can put a state that dispersion binds, as it does a large adsorbed molecule, far too high. The methods' agreement is therefore also counted without it. A value “on a cluster” is a hybrid's on the slab, corrected to the named method on a cluster that is cut from it, and so isn't independent of that hybrid's."}, {"for": ["hydroxylated α-Al₂O₃(0001), with 15.3 bridging OH per nm²"], "about": "Plane-wave PAW DFT on slabs in the DFT code, with no zero-point terms. A learned potential proposed the structures, r²SCAN+rVV10 converged them, and any other method is a single point on those. This sort of step missed our check against measurements. Against 4 measured apparent activation energies, of silanes with silica's OH and of water with Al–CH₃, with zero-point terms added, r²SCAN+rVV10 was off by 0.27 eV on average (31% of their mean size), and too low in 2. On the same structures the error was 0.26 eV (30%) in HSE06-D3(BJ), 0.28 eV (33%) in rev-vdW-DF2, 0.48 eV (56%) in RPBE. Of 5 differences over 0.3 eV between those cases, r²SCAN+rVV10 had the right sign in 3, and was off by 0.45 eV (55%) on average. One reference was measured in supercritical CO₂, and one is our slope through two measured rates. No barrier of a metal precursor, or on a nitride, was checked. As a rough test of energies, one molecule's ligand exchanges in r²SCAN+rVV10 released this share of a whole cycle's measured heat, which includes the film's condensation: 72% for Al₂O₃. RPBE has no dispersion term, so can put a state that dispersion binds, as it does a large adsorbed molecule, far too high. The methods' agreement is therefore also counted without it."}], "members": [{"member": "amorphous SiO₂ with 4.1 OH per nm²", "note": "Its own record lists a doubt. Its first exchange was kept to paired silanols, and so may be at another site than that exchange's own record has. It lies at whichever site of one amorphous patch its own search chose, so a difference from another member can be that of their sites.", "r²SCAN+rVV10": 0.08, "CCSD(T) on a cluster": 0.03, "HSE06-D3(BJ)": 0.12, "rev-vdW-DF2": 0.04, "RPBE": -0.13, "ωB97M-V": 0.08}, {"member": "hydroxylated α-Al₂O₃(0001), with 15.3 bridging OH per nm²", "r²SCAN+rVV10": -0.01, "HSE06-D3(BJ)": -0.06, "rev-vdW-DF2": -0.04, "RPBE": -0.34, "ωB97M-V": 0.0}], "agreement": {"margin": 0.03, "all methods but CCSD(T) on a cluster and RPBE": {"on_each_member's_sign": {"agree": 1, "disagree": 0, "too_close_to_tell": 1}, "on_each_pair's_order": {"agree": 1, "disagree": 0}}, "all methods": {"on_each_member's_sign": {"agree": 0, "disagree": 1, "too_close_to_tell": 1}, "on_each_pair's_order": {"agree": 1, "disagree": 0}}, "HSE06-D3(BJ) against r²SCAN+rVV10": {"on_each_member's_sign": {"agree": 1, "disagree": 0, "too_close_to_tell": 1}, "on_each_pair's_order": {"agree": 1, "disagree": 0}, "mean_difference": -0.005, "mean_absolute_difference_as_percent_of_the_mean_size": 100.0, "mean_absolute_difference_in_changes_between_members_as_percent_of_their_mean_size": 100.0}, "rev-vdW-DF2 against r²SCAN+rVV10": {"on_each_member's_sign": {"agree": 1, "disagree": 0, "too_close_to_tell": 1}, "on_each_pair's_order": {"agree": 1, "disagree": 0}, "mean_difference": -0.035, "mean_absolute_difference_as_percent_of_the_mean_size": 77.8, "mean_absolute_difference_in_changes_between_members_as_percent_of_their_mean_size": 11.1}, "ωB97M-V against r²SCAN+rVV10": {"on_each_member's_sign": {"agree": 1, "disagree": 0, "too_close_to_tell": 1}, "on_each_pair's_order": {"agree": 1, "disagree": 0}, "mean_difference": 0.005, "mean_absolute_difference_as_percent_of_the_mean_size": 11.1, "mean_absolute_difference_in_changes_between_members_as_percent_of_their_mean_size": 11.1}, "RPBE against r²SCAN+rVV10": {"on_each_member's_sign": {"agree": 0, "disagree": 1, "too_close_to_tell": 1}, "on_each_pair's_order": {"agree": 1, "disagree": 0}, "mean_difference": -0.27, "mean_absolute_difference_as_percent_of_the_mean_size": 600.0, "mean_absolute_difference_in_changes_between_members_as_percent_of_their_mean_size": 133.3}}}]}